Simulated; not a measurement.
{"material": "amorphous SiO₂/largely crystalline HfO₂ with an oxide layer of 75% Ba and 25% Ag", "family": "dipole layers between amorphous silica and largely crystalline hafnia", "design": {"dopant": "Ba", "codopant": "Ag", "share": 25}, "added_cations_1e14_per_cm2": {"Ag": 1.81, "Ba": 5.44}, "method": "Learned potentials made this structure. NEP89 quenched the two films, and PET-MAD relaxed them, and then, with every mass set to 25 u, melted the middle of the stack at 5000 K, held it at 3200 K for 4.5 ps, cooled it to 1400 K in 9 ps and then to 100 K, and relaxed it. r²SCAN at 500 eV (PAW, Γ point, dipole correction) then relaxed it for up to 12 steps, towards 0.12 eV/Å. Atoms tagged 0 stayed where the potentials put them, and those tagged 2 moved as one body. The undoped stacks' and crystalline oxides' values were calculated beforehand in the DFT code, with the same PAW files. A threshold shift is the vacuum step of a blank, which is the same stack with a layer of HfO₂, less this stack's.", "check_against_measurements": "This method missed its check: for six elements, differences between mean shifts were 0.32 V off, where 0.25 was allowed and predicting no change gives 0.44. That supports a large change's direction, and not its size. The other quantities are unchecked. No measured shift was compared for Ag. No measured shift was compared for Ba.", "limits": "There is no silicon channel, gate metal or fixed charge, and the layer was put at the interface by hand. The potentials have no explicit long-range electrostatics. PET-MAD's energies favour large dipoles more than r²SCAN's do, so it probably exaggerates differences between layers. The slab's free faces can set its gap. The melt's height is fixed by an assumed volume for each oxide, which the added thickness mostly repeats.", "note": "This is one small glass. Its step scatters from glass to glass by 0.6 to 1.2 V, depending on the layer, so only the mean of many is a prediction. A state's shares are as the DFT code divides it among the atoms, and another division would give other shares.", "zero_of_the_shifts": "The blank only adds HfO₂ to HfO₂, which should shift nothing, yet its vacuum step lies 0.26 ± 0.05 V from that of the stack with no layer, for an unknown cause. So the zero of these shifts is unsure by about that much, and those from the blank were mostly more negative than the measured ones.", "threshold_shift_of_all_cells_V": {"mean": -1.365, "standard_error": 0.095, "cells": 126, "mean_from_the_stack_with_no_layer": -1.102}, "r2SCAN": {"vacuum_step_hafnia_less_silica_eV": 0.346, "slab_gap_eV": 2.675, "highest_filled_state_shares": {"Si": 0.0, "O": 0.53, "Hf": 0.02, "Ag": 0.43, "Ba": 0.01}, "lowest_empty_state_shares": {"Si": 0.17, "O": 0.62, "Hf": 0.01, "Ag": 0.19, "Ba": 0.01}, "threshold_shift_V": -1.764, "largest_force_left_eV_per_angstrom": 0.109, "dopants": {"Ag": {"effective_coordination_number": 3.62, "oxygen_bond_angstrom": 2.389, "share_of_its_oxygens_on_Si": 0.62, "share_of_its_oxygens_on_Hf": 0.38}, "Ba": {"effective_coordination_number": 5.47, "oxygen_bond_angstrom": 2.717, "share_of_its_oxygens_on_Si": 0.62, "share_of_its_oxygens_on_Hf": 0.65}}, "Si_O_Si_bridges": 39, "oxygens_on_one_Si": 18, "O_O_bonds": 0}, "structure_from_the_learned_potentials": {"cell_angstrom": [10.5, 10.5, 29.0], "elements": "Si O O Si Si Si Si O O Si Si O Si O O O O O O Si O O Si O O O O Si O Si O Si O O O O O O Si O O O Si O Si O Si Si O Si O Si Si O O Si O O O O O O O Si O Si O O O O O O O O O Hf Hf Hf O O O Hf O Hf O Hf O Hf Hf Hf O O O Hf O O Hf Hf O O Hf Hf O O O Hf O O Hf O O Hf O O O O O Hf Hf O O Hf O O Hf O O Hf Hf O O O O O O O O O O O Hf O O O Ag O O Ba O Ba Ag O Ba Ba O Ba O O Ba", "tags": "000110000011010101110110011001011111011101001111100011011110010010101010121212222212222122112112112121211122111211212122112212222111211211211122111111111111111", "positions_angstrom": [[0.76, 0.581, 5.728], [4.452, 4.374, 7.894], [8.65, 3.185, 6.618], [6.0, 4.005, 14.372], [9.784, 5.048, 10.299], [4.683, 7.5, 6.428], [5.706, 1.906, 5.821], [0.191, 9.733, 6.435], [2.17, 0.05, 5.076], [8.631, 1.666, 6.028], [6.086, 8.553, 9.842], [6.643, 8.902, 11.274], [9.533, 9.768, 7.578], [1.665, 6.642, 11.985], [4.379, 6.017, 5.815], [1.977, 4.219, 13.392], [1.183, 1.844, 6.654], [1.612, 0.94, 10.305], [10.173, 5.657, 13.398], [3.159, 2.111, 17.429], [5.341, 3.475, 5.556], [5.762, 9.903, 8.876], [0.844, 6.496, 17.486], [3.704, 10.429, 7.331], [3.813, 7.754, 7.784], [3.245, 1.431, 12.253], [3.558, 0.516, 17.51], [9.352, 4.511, 7.221], [2.787, 3.875, 5.918], [0.954, 5.202, 12.571], [4.206, 8.718, 5.438], [7.801, 3.482, 11.973], [10.184, 10.012, 9.055], [3.721, 9.12, 12.708], [0.531, 4.434, 11.142], [9.71, 0.785, 11.349], [7.197, 1.58, 5.278], [7.059, 2.27, 11.252], [3.287, 4.201, 9.083], [4.851, 2.814, 14.158], [8.646, 0.603, 7.271], [8.853, 0.383, 13.892], [1.56, 3.396, 6.865], [2.054, 3.38, 8.41], [3.39, 7.296, 9.251], [4.64, 7.751, 10.155], [0.951, 7.536, 10.821], [2.982, 1.773, 10.71], [1.979, 7.972, 9.636], [7.62, 7.162, 7.576], [9.89, 1.242, 5.035], [4.726, 0.668, 8.361], [9.724, 1.319, 12.948], [3.332, 3.372, 10.483], [8.622, 8.436, 7.574], [0.297, 10.489, 10.48], [6.977, 7.329, 9.081], [4.098, 1.182, 9.699], [7.024, 3.738, 18.309], [9.582, 4.357, 8.817], [0.354, 4.46, 6.586], [0.636, 9.102, 11.394], [4.675, 0.869, 5.101], [4.265, 4.461, 6.27], [8.396, 4.687, 11.026], [3.661, 10.243, 5.706], [3.074, 5.732, 9.508], [8.454, 5.859, 6.992], [10.169, 6.684, 10.229], [5.608, 1.663, 7.438], [2.515, 2.794, 16.081], [6.298, 7.531, 6.69], [7.269, 7.611, 15.977], [6.448, 1.663, 23.962], [0.805, 1.429, 13.396], [5.01, 1.662, 22.437], [2.311, 9.502, 16.421], [10.265, 5.157, 22.432], [6.122, 10.411, 22.15], [8.892, 5.156, 23.901], [3.596, 6.917, 21.957], [10.26, 1.661, 22.434], [2.987, 0.532, 14.774], [5.007, 8.663, 22.442], [3.594, 10.415, 21.954], [7.595, 10.41, 23.535], [8.854, 3.402, 21.949], [9.198, 7.045, 19.846], [7.598, 6.909, 23.535], [7.598, 3.406, 23.533], [1.837, 7.783, 17.443], [10.252, 8.723, 20.296], [3.636, 8.667, 23.914], [5.49, 3.232, 19.46], [5.066, 5.056, 20.236], [8.848, 6.912, 21.95], [0.366, 10.488, 19.278], [4.046, 10.284, 19.61], [1.196, 8.662, 23.962], [7.671, 5.627, 19.853], [2.345, 6.912, 23.539], [0.92, 3.65, 19.418], [6.131, 3.41, 22.141], [6.025, 10.153, 18.473], [7.562, 8.256, 19.87], [8.465, 3.685, 19.739], [0.881, 3.409, 22.142], [6.453, 5.158, 23.962], [7.42, 10.383, 19.933], [2.158, 2.326, 18.686], [0.729, 5.95, 15.988], [2.347, 3.409, 23.536], [9.853, 6.878, 18.001], [8.852, 0.058, 18.725], [0.874, 6.911, 22.149], [2.214, 9.843, 19.599], [0.872, 10.412, 22.148], [5.976, 6.887, 19.817], [2.343, 10.413, 23.538], [8.888, 8.661, 23.905], [1.549, 5.294, 18.411], [2.186, 10.044, 13.27], [3.638, 1.662, 23.911], [3.603, 3.408, 21.953], [2.888, 2.482, 14.101], [6.123, 6.912, 22.151], [1.201, 5.159, 23.962], [10.259, 8.662, 22.434], [5.014, 5.159, 22.438], [9.06, 2.848, 12.872], [4.734, 1.537, 20.292], [4.957, 8.642, 20.365], [8.844, 10.412, 21.948], [10.125, 5.07, 20.348], [10.481, 1.822, 20.276], [6.448, 8.661, 23.965], [6.376, 10.291, 15.505], [7.285, 1.99, 20.062], [1.195, 1.665, 23.963], [4.076, 8.488, 16.052], [5.904, 8.836, 16.695], [9.827, 3.439, 18.277], [3.642, 5.16, 23.907], [8.888, 1.656, 23.908], [7.686, 1.259, 9.475], [0.756, 10.439, 17.345], [5.186, 5.347, 14.706], [6.048, 0.366, 12.999], [6.725, 4.278, 12.905], [3.675, 5.774, 16.654], [7.212, 5.58, 16.804], [1.363, 8.973, 14.707], [10.042, 3.938, 15.306], [9.461, 7.947, 14.765], [7.193, 3.6, 15.385], [5.002, 7.006, 12.761], [5.452, 7.08, 18.008], [4.461, 3.04, 17.782], [7.774, 1.404, 16.623]]}, "structure_after_r2SCAN": {"cell_angstrom": [10.5, 10.5, 29.0], "elements": "Si O O Si Si Si Si O O Si Si O Si O O O O O O Si O O Si O O O O Si O Si O Si O O O O O O Si O O O Si O Si O Si Si O Si O Si Si O O Si O O O O O O O Si O Si O O O O O O O O O Hf Hf Hf O O O Hf O Hf O Hf O Hf Hf Hf O O O Hf O O Hf Hf O O Hf Hf O O O Hf O O Hf O O Hf O O O O O Hf Hf O O Hf O O Hf O O Hf Hf O O O O O O O O O O O Hf O O O Ag O O Ba O Ba Ag O Ba Ba O Ba O O Ba", "tags": "000110000011010101110110011001011111011101001111100011011110010010101010121212222212222122112112112121211122111211212122112212222111211211211122111111111111111", "positions_angstrom": [[0.76, 0.581, 5.728], [4.452, 4.374, 7.894], [8.65, 3.185, 6.618], [5.787, 4.264, 14.223], [9.724, 5.17, 10.25], [4.683, 7.5, 6.428], [5.706, 1.906, 5.821], [0.191, 9.733, 6.435], [2.17, 0.05, 5.076], [8.631, 1.666, 6.028], [6.091, 8.58, 9.828], [6.685, 8.998, 11.225], [9.533, 9.768, 7.578], [1.534, 6.792, 11.961], [4.379, 6.017, 5.815], [1.818, 4.394, 13.34], [1.183, 1.844, 6.654], [1.573, 1.043, 10.236], [9.984, 5.793, 13.266], [2.685, 2.585, 17.322], [5.341, 3.475, 5.556], [5.758, 9.913, 8.847], [0.408, 6.879, 17.334], [3.704, 10.429, 7.331], [3.813, 7.754, 7.784], [3.143, 1.56, 12.225], [3.16, 1.026, 17.406], [9.352, 4.511, 7.221], [2.787, 3.875, 5.918], [0.811, 5.364, 12.514], [4.206, 8.718, 5.438], [7.621, 3.684, 11.841], [10.227, 10.012, 9.001], [3.61, 9.334, 12.725], [0.459, 4.558, 11.093], [9.578, 0.963, 11.084], [7.197, 1.58, 5.278], [6.855, 2.528, 11.05], [3.276, 4.248, 9.069], [4.739, 2.984, 14.087], [8.646, 0.603, 7.271], [8.636, 0.369, 13.515], [1.56, 3.396, 6.865], [2.054, 3.38, 8.41], [3.391, 7.343, 9.273], [4.645, 7.796, 10.174], [0.889, 7.67, 10.764], [2.953, 1.837, 10.665], [1.99, 8.06, 9.634], [7.62, 7.162, 7.576], [9.89, 1.242, 5.035], [4.726, 0.668, 8.361], [9.522, 1.417, 12.723], [3.355, 3.417, 10.452], [8.622, 8.436, 7.574], [0.25, 10.611, 10.402], [6.966, 7.343, 9.072], [4.072, 1.177, 9.693], [6.473, 4.305, 18.192], [9.582, 4.357, 8.817], [0.354, 4.46, 6.586], [0.57, 9.242, 11.337], [4.675, 0.869, 5.101], [4.265, 4.461, 6.27], [8.301, 4.883, 10.944], [3.661, 10.243, 5.706], [3.027, 5.778, 9.462], [8.454, 5.859, 6.992], [10.13, 6.803, 10.119], [5.608, 1.663, 7.438], [2.156, 3.169, 15.89], [6.298, 7.531, 6.69], [6.68, 8.076, 15.347], [5.943, 2.192, 23.791], [0.595, 1.523, 13.144], [4.505, 2.191, 22.266], [1.894, 9.918, 16.373], [9.761, 5.686, 22.261], [5.618, 10.94, 21.979], [8.388, 5.685, 23.73], [3.092, 7.446, 21.786], [9.755, 2.191, 22.262], [2.666, 0.816, 14.74], [4.503, 9.192, 22.271], [3.09, 10.944, 21.783], [7.091, 10.94, 23.363], [8.35, 3.931, 21.778], [8.767, 7.564, 19.682], [7.093, 7.439, 23.364], [7.094, 3.936, 23.361], [1.411, 8.156, 17.296], [9.798, 9.253, 20.121], [3.132, 9.196, 23.743], [4.981, 3.785, 19.378], [4.57, 5.628, 20.085], [8.344, 7.441, 21.779], [-0.048, 11.002, 19.096], [3.616, 10.79, 19.435], [0.691, 9.191, 23.79], [7.217, 6.17, 19.722], [1.841, 7.441, 23.368], [0.425, 4.109, 19.334], [5.626, 3.939, 21.97], [5.602, 10.641, 18.343], [7.129, 8.776, 19.715], [7.953, 4.235, 19.585], [0.377, 3.939, 21.97], [5.949, 5.687, 23.791], [7.015, 10.875, 19.806], [1.552, 2.744, 18.469], [0.282, 6.302, 15.849], [1.842, 3.939, 23.365], [9.424, 7.334, 17.836], [8.43, 0.553, 18.576], [0.37, 7.441, 21.977], [1.792, 10.262, 19.32], [0.368, 10.942, 21.977], [5.54, 7.415, 19.644], [1.838, 10.942, 23.367], [8.384, 9.191, 23.734], [1.117, 5.69, 18.262], [2.022, 10.228, 13.218], [3.134, 2.191, 23.74], [3.099, 3.937, 21.782], [2.769, 2.706, 14.008], [5.618, 7.442, 21.98], [0.697, 5.688, 23.791], [9.755, 9.192, 22.263], [4.51, 5.688, 22.267], [8.822, 2.943, 12.741], [4.225, 2.068, 20.135], [4.484, 9.129, 20.184], [8.34, 10.942, 21.777], [9.659, 5.592, 20.18], [10.014, 2.305, 20.137], [5.944, 9.19, 23.794], [5.994, 10.811, 15.403], [6.8, 2.501, 19.862], [0.691, 2.194, 23.792], [3.705, 8.964, 16.049], [5.561, 9.284, 16.49], [9.322, 3.927, 18.163], [3.137, 5.69, 23.736], [8.384, 2.186, 23.736], [7.684, 1.446, 9.404], [0.313, 10.919, 17.155], [4.868, 5.531, 14.561], [5.951, 0.599, 12.877], [6.529, 4.495, 12.753], [3.291, 6.238, 16.462], [6.847, 6.07, 16.468], [1.095, 9.229, 14.633], [9.865, 4.093, 15.23], [9.213, 8.179, 14.503], [7.02, 4.018, 15.236], [5.206, 7.436, 12.955], [5.239, 7.5, 17.77], [3.9, 3.6, 17.736], [7.081, 2.01, 16.761]]}, "run_times": ["melt and quench of 2 cells with the learned potential PET-MAD, 64 runs (159 atoms): 2,078 to 5,082 s each on 4 vCPUs (AMD EPYC, Intel Xeon).", "r²SCAN relaxation, 126 runs (159 atoms): 127 to 819 s each on 16 vCPUs (AMD EPYC, Intel Xeon).", "HSE06 single point, 4 runs (159 atoms): 568 to 1,014 s each on 16 vCPUs (AMD EPYC, Intel Xeon)."]}